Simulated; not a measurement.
{"formula": "Zr3Ta4", "space_group": "I4/mmm", "property": "plasma frequency and Fermi velocity", "method": {"name": "r²SCAN", "program": "The DFT code and BoltzTraP2 26.3.1", "known_error": "In our tests on 28 metals, its plasma frequencies missed the measured ones by 13% in the median and were mostly too high, most of all in the magnets Fe and FeSn, at 1.7 and 2.6 times the measured."}, "notes": ["BoltzTraP2 interpolated the bands from 370 irreducible k-points. The sums over the Fermi surface are at 300 K, without spin–orbit coupling. The plasma frequency is Drude's, unscreened. All electrons are taken to have one mean free path λ, which isn't calculated. Correlations that make electrons heavier are left out."], "structure": {"cell": {"a": 3.382, "c": 24.756}, "sites": [["Zr", "2a", 0, 0, 0], ["Zr", "4e", 0, 0, 0.2924], ["Ta", "4e", 0, 0, 0.1334], ["Ta", "4e", 0, 0, 0.4241]], "relaxed_in": "r²SCAN", "starting_structure": "a calculated one from the Alexandria database"}, "values": {"plasma_frequency_eV": 5.08, "rms_fermi_velocity_1e5_m_per_s": 4.23, "resistivity_times_mean_free_path_1e-16_ohm_m2": 8.43, "lowest_plasma_frequency_eV": 3.47, "highest_plasma_frequency_eV": 5.72, "resistivity_times_mean_free_path_along_best_axis_1e-16_ohm_m2": 6.6, "resistivity_times_mean_free_path_along_worst_axis_1e-16_ohm_m2": 19.0}, "ground_state": {"method": "r²SCAN", "program": "dft", "energy_above_hull_meV_per_atom": 107, "magnetic_order": "none"}, "notes_on_the_results": {"notes": ["The plasma frequency is 5.72 eV in the ab plane and 3.47 along c, with a root mean square of 5.08. On their own k-mesh, these sums have 1.11 states per eV and atom at the Fermi level.", "The resistivity times λ is 6.60 × 10⁻¹⁶ Ω m² in the ab plane and 19.0 along c, with a harmonic mean of 8.43."]}, "run_times": {"this_property": ["r²SCAN single point with band energies, 2 runs (7 atoms, 324 k-points): 8 s (bands at 65 k-points) and 11 s (bands at 157 k-points) on 4 vCPUs (AMD EPYC).", "r²SCAN single point with band energies, 3 runs (7 atoms, 324 k-points): from 11 s (bands at 370 k-points) to 13 s (bands at 320 k-points) on 16 vCPUs (AMD EPYC), summing to 36 s.", "BoltzTraP2, band interpolation and Boltzmann transport, 3 runs (7 atoms, 11 bands): from 5 s (65 irreducible k-points) to 6 s (370 irreducible k-points) on 4 vCPUs (Intel Xeon), summing to 16 s.", "Together these used 12 vCPU-minutes."]}}